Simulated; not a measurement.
{"formula": "Gd7RuI12", "space_group": "R-3", "property": "vacancy", "of": {"defect": "Ru vacancy", "charge": 0}, "method": {"name": "r²SCAN+rVV10 supercell, relaxed in a fixed cell", "program": "dft", "known_error": "In 25 pure metals the vacancy's energy was 0.3 eV from the measured one on average and up to 1.1 eV off, and five vacancies other than O's in compounds with a gap were 0.2 to 1.1 eV too low; no alloy or metallic compound was checked, and of magnetic compounds only two oxides, whose O vacancies were 0.3 and 0.9 eV too high."}, "notes": ["It is in an antiferromagnetic supercell of 80 atoms that repeats every 11.4 Å.", "In the compound the chemical potential of Ru is at most its element's, and wherever it is lower, the vacancy costs less by as much.", "Only the neutral defect was calculated, though in a crystal with a gap a charged one may cost less.", "The values leave out spin–orbit coupling.", "The remaining notes are on the crystal's structure and ground state.", "The ground state's band edges weren't searched for again with spin–orbit coupling, so its gap with that may be too wide. The ground state's two gaps alone don't show whether spin–orbit coupling has inverted the bands.", "Without a U, the gap in r²SCAN+rVV10 of a compound with moments on an open d shell can be several times too narrow.", "With spin–orbit coupling a gap in r²SCAN+rVV10 is usually too narrow, unless the bands are inverted, so it needn't be nearer the real one than the gap without.", "The magnetic orders were compared without spin–orbit coupling, which is strong on Ru, and can change which is lowest.", "r²SCAN+rVV10 can choose the wrong magnetic order, or give one to a crystal that really has none."], "values": {"formation_energy_with_its_atom_put_in_its_element_eV": 1.46, "the_same_with_no_atom_moved_eV": 1.83, "element_as": "hcp Ru (space group P6_3/mmc)", "change_of_net_moment_muB": 3.9}, "structure": {"cell": {"a": 15.578, "c": 10.533}, "sites": [["Gd", "3a", 0, 0, 0], ["Gd", "18f", 0.0441, 0.1574, 0.3491], ["Ru", "3b", 0, 0, 0.5], ["I", "18f", 0.0208, 0.5876, 0.1628], ["I", "18f", 0.0532, 0.1888, 0.8426]], "relaxed_in": "r²SCAN+rVV10", "starting_structure": "a calculated one from the Open Quantum Materials Database"}, "ground_state": {"method": "r²SCAN+rVV10", "program": "dft", "energy_above_hull_meV_per_atom": 0, "magnetic_order": "antiferromagnetic"}, "notes_on_the_results": {"notes": ["Relaxing moves the nearest atoms: 6 Gd by 0.15 Å inwards.", "The crystal's gap in r²SCAN+rVV10 is 0.24 eV, and the vacancy leaves 2.0 empty states in it, about 0.2 eV above the valence band.", "A learned potential (PET-OMat) gave DFT its first guess, and found no other low minimum by pushing the atoms around this vacancy. DFT also started from the undistorted crystal, and that gave the form that counts. Also relaxed: the same site from its first guess, 0.04 eV higher (its largest move is Gd's 0.40 Å and its highest filled level lies about 0.1 eV above the valence band)."]}, "run_times": {"this_property": ["The learned potential PET-OMat, relaxations of a supercell with a vacancy (79 atoms, 1 defect position): 37 s on 16 vCPUs (Intel Xeon).", "r²SCAN+rVV10 relaxation in a fixed cell, 3 runs (4 k-points, spin-polarised): from 3.6 min (79 atoms, 6 steps) to 7.0 min (79 atoms, 9 steps) on 16 vCPUs (AMD EPYC), summing to 15 min.", "r²SCAN+rVV10 single point, 8 runs (spin-polarised): from 36 s (40 atoms, 8 k-points) to 12 min (79 atoms, 18 k-points) on 16 vCPUs (AMD EPYC), summing to 33 min.", "Together these used 13 vCPU-hours.", "Its runs, timed or not, include those on the perfect crystal, but not any shared ones behind its element's energy."]}}